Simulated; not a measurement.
{"property": "capture of carriers at a defect's level", "host": "bixbyite In₂O₃", "formula": "In2O3", "space_group": "Ia-3", "defect": "Ge on a site of In next to Zn on a site of In", "symbol": "Ge_In–Zn_In", "level": "(+1/0)", "lies_on": "site 1 of In's 2 kinds (6 O at a mean 2.18 Å in the crystal) and site 2 of In's 2 kinds (6 O at a mean 2.19 Å in the crystal)", "series": ["Capture at the levels of Ge_In–Zn_In in bixbyite In₂O₃", "Capture at the (+1/0) level of Ge_In in bixbyite In₂O₃, alone and with a neighbouring defect", "Capture at the (+1/0) level of Zn_In in bixbyite In₂O₃, alone and with a neighbouring defect"], "method": "Every value is calculated by DFT, and not measured, in our plane-wave PAW DFT code. Each is under its method's name: the screened hybrid HSE06; DD-r²SCAN, which is r²SCAN with a share of 1/ε∞ = 0.232 of unscreened exact exchange; the middle-range hybrid HISS; or plain r²SCAN, whose gap is too narrow. The cell has 160 sites, on r²SCAN's lattice, with one mean-value k-point and smooth cutoffs centred on 510 eV (HSE06 and HISS) and 540 eV (DD-r²SCAN and r²SCAN). Each charge's start came from a search of many sites, shapes and spins in r²SCAN and HSE06, on an earlier build. HSE06 relaxed those starts. To find two states that a downhill path joins, one charge's structure is then given the other charge and relaxed. Each method relaxed both states at those spins, and followed each along the line through the minima, with closed shells kept unpolarised. Lower electronic states were searched for at both minima's structures, and not at the other points. The points take a looser SCF tolerance than the default, which moved a test's energy by under 0.2 meV. Where the carrier leaves its orbital on the defect, the difference of the two curves is extended as a straight line. Levels have Kumagai and Oba's correction (Phys. Rev. B 89, 195205), and count from that method's own band edges. The ions beyond the cell are added, as a second vibration that a point charge displaces, to the relaxation energies, Huang–Rhys factors, light, barriers and cross-sections. Cross-sections follow Alkauskas, Yan and Van de Walle (Phys. Rev. B 90, 075202), on each method's anharmonic curves. All take HSE06's electron–phonon coupling with the bands within 26 meV of the edge, uncorrected for the cell's charge, and a point charge's Sommerfeld factor at HSE06's harmonic mean mass. That analysis is by our own code. There is no spin–orbit coupling, dispersion term, vibrational entropy or narrowing of the gap by vibrations.", "lab_check": {"result": "This kind missed most of the marks that were set before it was compared with measurements. Only its levels passed. The figures are HSE06's, mostly for Si, Ge and GaN, and no gate oxide or silicon nitride was checked.", "levels": "Passed in HSE06 and DD-r²SCAN, and missed in the other two. 55 of 57 were found, and missed by 0.13 eV on average (10% of the gap), and by up to 0.67. DD-r²SCAN's missed by 0.13, HISS's by 0.18 and r²SCAN's by 0.28. Differences within a host missed by 0.14 eV, which is 90% of their mean size, though those over 0.2 eV had the right sign in 93% of pairs. The only three in oxides (Ga₂O₃ and ZnO) were all about 0.4 eV too shallow (34 to 71% of their depth). HSE06's gaps of GaN and AlN are 8% too narrow, and the other hybrids' 5 to 16% too wide. Oxides' gaps may be further off.", "relaxation_energies": "Missed. 20 were too large by 0.17 eV on average (53% of the measured mean), as an offset and not a factor, and the other hybrids' were larger still. In GaN about 0.07 eV of that comes from how the measured ones are defined. Changes within a host were good to 28%, and those over 0.1 eV had the right sign in 96% of pairs. Ten phonon energies were 37% too low, largely as they leave out the ions beyond the cell.", "light": "Missed. All 16 energies were too low, by 0.45 eV on average (17%; DD-r²SCAN's missed by 12% and HISS's by 11%) and by up to 1.3 in ZnO, though changes over 0.2 eV within a host all had the right sign. Ten widths in GaN were within 11% on average, but their order was unreliable.", "cross_sections": "Missed badly. 30 of 44 got a value. The 16 that release under three times their relaxation energy were off by a median factor of 10, and by up to 10⁵. The other 14 were off by a median factor of about 6,000, and by up to 10¹⁰ or more, nearly all too low, as were all 7 at attractive centres.", "barriers": "Missed. The cross-sections' own had a value for only 11, which missed by 0.02 eV on average, or as much as their size. Of the 16 classical barriers on the curves, 8 were under 0.1 eV, and the rest were 0.12 to 2.3 eV. So a high barrier or a small cross-section here doesn't show that the real capture is slow."}, "known_error": "A random sample, of 69 levels of 25 defects, was repeated in HSE06 in a cell about twice as large, at one k-point. In gaps over 2 eV the levels moved by 0.3% of the gap on average, the relaxation energies by 1.5% of their mean and the barriers by 5% of theirs. In narrower gaps those were 1.3%, 7% and 27%, the last mostly in a few cases. Cross-sections typically moved under twofold, but at worst by over 10⁵ (in Ge). By the later, fuller set of those repeats, about one in nine distances between the minima, and one in seven Huang–Rhys factors, moved by 10% or more. Searching 26 crossings in all coordinates changed their barriers by about 20% of their mean, and lowered 5 by over 0.1 eV. In a small cell, VASP's HSE06 repeated 172 sums of the two relaxation energies to 0.3% of their mean in the wider gaps, and to 0.5% in the narrower. In one more it ended in another electronic state, and was 55% higher. A barrier that rests on an extended curve is rough. Searching 61 defects again, with three times the random moves, found a lower state at 7 of their 183 stable charges (4%).", "definitions": "Q is the mass-weighted distance along the straight line from the higher charge's minimum (x = 0) to the lower's (x = 1). A charge's relaxation energy is its energy at the other's structure above its own minimum. Its phonon energy is from the cell's curvature along Q about that minimum, and its Huang–Rhys factor counts the phonons in its relaxation. A barrier on the curves is the least classical energy at which the two states meet, with the carrier at its band's edge. Tunnelling or a crossing off the line can make a real activation energy far lower, and a repulsive centre's field adds to it. Marcus's is (released − λ)²/4λ, for the mean relaxation energy λ, where the two are within twofold. A capture is inverted if it releases more than the final charge's relaxation energy. Light's energies are vertical ones, between the level and that band's edge. They're given where they lie in the gap and both charges keep the carrier on the defect, and don't show that it glows. A width is at half height, for a Gaussian. It takes one vibration along the line for all those in the cell, and so is narrower than they would give wherever soft and stiff ones both take part. A cross-section is for direct capture by many phonons alone, into one final structure, and is the coefficient over √(3kT/m), with the density-of-states mass. It leaves out capture through excited or hydrogen-like states, other vibrations, Auger capture and light, so a real one can be far larger. The carrier is taken to be in its band, though many oxides trap holes by themselves. A host's atom between the sites, with an empty site beside it, has sometimes just swung aside by about 1 Å, with its bonds whole. A small v is a vacancy.", "notes_with_values_in_HSE06_unless_they_name_another_method": ["In this host HSE06 traps a hole with no defect, about 0.12 eV from its band's edge. So a defect binds one only by as much as its level is deeper than that.", "Some of these results are doubtful; see the notes after them."], "band_gap_eV": {"HSE06": 2.6, "DD-r²SCAN": 3.52, "HISS": 3.55, "r²SCAN": 1.67}, "level_above_valence_band_eV": {"HSE06": 0.52, "DD-r²SCAN": 1.04, "HISS": 0.97, "r²SCAN": 0.19}, "distance_between_the_minima_u½Å": {"HSE06": 2.99, "DD-r²SCAN": 3.51, "HISS": 3.87, "r²SCAN": 1.44}, "longest_move_of_an_atom_Å": {"HSE06": 0.23, "DD-r²SCAN": 0.28, "HISS": 0.31, "r²SCAN": 0.1}, "part_of_each_relaxation_energy_from_ions_beyond_the_cell_eV": 0.22, "states": [{"charge": 1, "net_spin_μB": 1, "structure_in_HSE06": "One Ge lies on a 6-fold site of In, with 6 O at 1.89 to 1.98 Å. One Zn lies on a 6-fold site of In, with 6 O at 2.04 to 2.40 Å. Those two atoms are 3.25 Å apart.", "relaxation_is_a_rough_one_from_an_extended_curve_in": "r²SCAN", "relaxation_energy_eV": {"HSE06": 0.63, "DD-r²SCAN": 0.82, "HISS": 1.02, "r²SCAN": 0.44}, "phonon_energy_meV": {"HSE06": 23, "DD-r²SCAN": 25, "HISS": 25, "r²SCAN": 30}, "Huang_Rhys_factor": {"HSE06": 21.0, "DD-r²SCAN": 27.0, "HISS": 35.0, "r²SCAN": 10.0}}, {"charge": 0, "net_spin_μB": 0, "structure_in_HSE06": "One Ge lies on a 6-fold site of In, with 6 O at 1.88 to 2.00 Å. One Zn lies on a 6-fold site of In, with 6 O at 2.04 to 2.59 Å. Those two atoms are 3.46 Å apart.", "relaxation_energy_eV": {"HSE06": 1.1, "DD-r²SCAN": 1.36, "HISS": 1.54, "r²SCAN": 0.52}, "phonon_energy_meV": {"HSE06": 30, "DD-r²SCAN": 30, "HISS": 30, "r²SCAN": 35}, "Huang_Rhys_factor": {"HSE06": 32.0, "DD-r²SCAN": 41.0, "HISS": 47.0, "r²SCAN": 12.0}}], "electron_capture": {"reaction": "Ge_In–Zn_In(+1) + e⁻ → Ge_In–Zn_In(0)", "centre": "attractive", "energy_released_eV": {"HSE06": 2.08, "DD-r²SCAN": 2.48, "HISS": 2.58, "r²SCAN": 1.48}, "Marcus's_barrier_eV": {"HSE06": 0.43, "DD-r²SCAN": 0.45, "HISS": 0.33, "r²SCAN": 0.53}, "emitted_light_eV": {"HSE06": 0.98, "DD-r²SCAN": 1.12, "HISS": 1.04, "r²SCAN": 0.96}, "its_width_at_0_K_eV": {"HSE06": 0.5, "DD-r²SCAN": 0.51, "HISS": 0.52, "r²SCAN": 0.39}, "absorbed_light_that_frees_the_carrier_eV": {"DD-r²SCAN": 3.3}, "doubts_on_the_cross_section": "With the coupling at Ge_In–Zn_In(+1) instead, HSE06 gives 3.4e-17 cm². An attractive centre often captures much faster through its hydrogen-like states.", "direct_multiphonon_cross_section_at_300_K_cm²": {"HSE06": 7.5e-19, "DD-r²SCAN": 2.1e-19, "HISS": 6.9e-19, "r²SCAN": 1.1e-20}, "its_range_among_the_hybrids_in_decades": 0.6, "in_HSE06": {"coupling_eV_per_u½Å": 0.0011, "coupling_taken_at": "Ge_In–Zn_In(0)", "Sommerfeld_factor_at_300_K": 7.3, "coefficient_at_300_K_cm³_per_s": 1.9e-11, "cross_section_cm²": {"150 K": 2e-19, "450 K": 1.7e-18}, "its_activation_energy_near_300_K_eV": 0.06}}, "hole_capture": {"reaction": "Ge_In–Zn_In(0) + h⁺ → Ge_In–Zn_In(+1)", "centre": "neutral", "energy_released_eV": {"HSE06": 0.52, "DD-r²SCAN": 1.04, "HISS": 0.97, "r²SCAN": 0.19}, "barrier_rests_on_an_extended_curve_in": "DD-r²SCAN and r²SCAN", "barrier_on_the_curves_eV": {"HSE06": 0.01, "DD-r²SCAN": 0.03, "HISS": 0.0, "r²SCAN": 0.04}, "Marcus's_barrier_eV": {"HSE06": 0.03, "DD-r²SCAN": 0.0, "HISS": 0.02, "r²SCAN": 0.04}, "emitted_light_eV": {"DD-r²SCAN": 0.22}, "absorbed_light_that_frees_the_carrier_eV": {"HSE06": 1.62, "DD-r²SCAN": 2.4, "HISS": 2.51, "r²SCAN": 0.7}, "doubts_on_the_cross_section": "A value over 8.5e-15 cm² passes what s-wave scattering allows at 300 K, so it only shows that the capture is very fast.", "direct_multiphonon_cross_section_at_300_K_cm²": {"HSE06": 7.9e-14, "DD-r²SCAN": 5.8e-14, "HISS": 1.4e-13, "r²SCAN": 4.7e-15}, "its_range_among_the_hybrids_in_decades": 0.4, "in_HSE06": {"coupling_eV_per_u½Å": 0.034, "coupling_taken_at": "Ge_In–Zn_In(+1)", "Sommerfeld_factor_at_300_K": 1.0, "coefficient_at_300_K_cm³_per_s": 4.1e-07, "cross_section_cm²": {"150 K": 1.2e-13, "450 K": 5.7e-14}, "its_activation_energy_near_300_K_eV": -0.02}}, "agreement_between_methods": {"the_level_lies": {"in the gap's lower half": "HSE06, DD-r²SCAN, HISS and r²SCAN"}, "the_lower_barrier_on_the_curves_is": {"the hole's": "HSE06, DD-r²SCAN, HISS and r²SCAN"}, "the_electron's_capture_is": {"inverted": "HSE06, DD-r²SCAN, HISS and r²SCAN"}, "the_hole's_capture_is": {"not inverted": "HSE06, HISS and r²SCAN", "inverted": "DD-r²SCAN"}, "range_of_λ_among_the_hybrids_as_percent_of_its_mean": 39}, "atoms_in_HSE06": {"orbital_that_takes_the_carrier": "By Löwdin's projections at x = 0.5 and one k-point, which can make like atoms differ, it has 45% on O10 (mostly p) and 19% on O7 (mostly p), and 4% on the half of the atoms that is furthest from the defect.", "bonds_and_near_distances_that_change_most_Å_from_+1_to_0": ["O7–O10 2.62 → 2.91", "In2–O10 2.436 → 2.188", "O2–Zn1 2.158 → 2.402", "O10–Zn1 2.195 → 2.064", "O10–In3 2.257 → 2.162", "O7–In1 2.253 → 2.159", "In4–O10 2.270 → 2.181"], "columns": "atom | place at x = 0, in Å from the defect's middle | move to x = 1, in Å | moments at x = 0 and 1, in μB | Bader charges likewise", "nearest_atoms": ["Ge1 | -1.03 0.04 1.26 | 0.01 -0.01 -0.01 | 0.00 0.00 | 2.52 2.52", "Zn1 | 1.03 -0.04 -1.26 | 0.20 0.01 -0.12 | 0.01 0.00 | 1.38 1.37", "O1 | 0.18 1.30 0.54 | -0.01 0.01 0.03 | 0.00 0.00 | -1.31 -1.31", "O2 | -0.24 -1.23 0.01 | -0.02 -0.02 0.03 | 0.01 0.00 | -1.30 -1.31", "O3 | -2.31 0.81 0.00 | 0.00 -0.01 0.01 | 0.00 0.00 | -1.31 -1.31", "O4 | 0.21 -0.77 2.55 | 0.00 -0.01 0.02 | 0.00 0.00 | -1.31 -1.31", "O5 | -2.31 -1.23 2.06 | -0.01 -0.01 0.02 | 0.00 0.00 | -1.31 -1.31", "O6 | -1.86 1.30 2.54 | 0.00 -0.01 0.01 | 0.00 0.00 | -1.31 -1.31", "O7 | 2.63 -0.85 -0.28 | -0.01 -0.08 0.08 | 0.19 0.00 | -1.21 -1.30", "O8 | 0.01 1.39 -2.38 | -0.03 0.00 0.00 | 0.01 0.00 | -1.29 -1.31", "O9 | 0.36 -1.34 -2.79 | 0.03 0.00 0.01 | 0.00 0.00 | -1.30 -1.30", "O10 | 2.77 0.88 -2.24 | -0.05 0.10 -0.16 | 0.64 0.00 | -0.92 -1.31", "In1 | 1.45 -2.09 1.18 | 0.00 -0.01 0.01 | 0.00 0.00 | 1.96 1.97", "In2 | 1.44 2.21 -3.79 | 0.07 -0.02 0.03 | 0.01 0.00 | 1.96 1.97", "In3 | 4.10 -0.02 -3.83 | -0.05 0.03 0.02 | 0.00 0.00 | 1.98 1.97", "In4 | 4.11 2.58 -1.57 | -0.07 -0.05 -0.05 | 0.00 0.00 | 1.97 1.97"]}, "curves_in_HSE06": {"columns": "x | Q in u½Å | the cell's energy in eV above its own minimum, of Ge_In–Zn_In(+1) | of Ge_In–Zn_In(0). Brackets mark a point that the curve leaves out, as one charge's electrons are changing their state there or before it, and a dash one that wasn't obtained.", "points": ["-1.80 | -5.38 | 2.632 | (5.757)", "-1.38 | -4.11 | 1.425 | (4.409)", "-0.95 | -2.82 | 0.626 | 3.109", "-0.53 | -1.57 | 0.179 | 1.976", "0.00 | 0.00 | 0.000 | 0.880", "0.25 | 0.75 | 0.033 | 0.505", "0.50 | 1.49 | 0.121 | 0.229", "0.75 | 2.24 | 0.248 | 0.059", "1.00 | 2.99 | 0.408 | 0.000", "1.39 | 4.15 | (0.694) | 0.152", "1.76 | 5.27 | – | 0.620", "2.13 | 6.35 | – | 1.426", "2.48 | 7.42 | – | 2.635"]}, "host_crystal": {"primitive_cell_Å": ["5.0785 5.0785 5.0785", "5.0785 -5.0785 -5.0785", "-5.0785 5.0785 -5.0785"], "supercell_matrix": [[-1, 1, 0], [-1, -1, -2], [-1, -2, -1]], "nearest_image_Å": 14.4, "means_over_directions_in_r²SCAN": {"optical_permittivity": 4.31, "static_permittivity": 10.5, "mean_longitudinal_optical_phonon_meV": 70}, "masses_of_one_band_and_valley_in_HSE06": {"electron": {"density_of_states": 0.22, "harmonic_mean": 0.22}, "hole": {"density_of_states": 5.0, "harmonic_mean": 4.4}}}, "notes_on_the_results": {"notes_with_values_in_HSE06_unless_they_name_another_method": ["The search for starts, in HSE06 or r²SCAN, met a state well under its own lowest Ge_In–Zn_In(+1), at this charge or another, in which the host had rearranged further or another defect had formed. That state wasn't taken as a start.", "With no defect, this host traps two holes in HSE06 as an O–O bond, and this level is little deeper than that, if at all. "]}, "run_times": ["HSE06 relaxation and search for lower electronic states in our DFT code, 3 runs (160 atoms): 24 to 46 s each on one H100.", "HSE06 in our DFT code: both charges' relaxations, the points of both curves, and the searches for lower electronic states (160 atoms): 214 s on one H100.", "HSE06 relaxation of the perfect supercell, and band edges in the primitive cell, in our DFT code (160 atoms): 18 s on one H200.", "HSE06 electron–phonon couplings with the band edges in our DFT code (160 atoms): 262 s on one H100.", "DD-r²SCAN in our DFT code: both charges' relaxations, the points of both curves, and the searches for lower electronic states (160 atoms): 304 s on one H100.", "DD-r²SCAN relaxation of the perfect supercell, and band edges in the primitive cell, in our DFT code (160 atoms): 17 s on one H100.", "HISS in our DFT code: both charges' relaxations, the points of both curves, and the searches for lower electronic states (160 atoms): 373 s on one H100.", "HISS relaxation of the perfect supercell, and band edges in the primitive cell, in our DFT code (160 atoms): 38 s on one H200.", "r²SCAN in our DFT code: both charges' relaxations, the points of both curves, and the searches for lower electronic states (160 atoms): 1,167 s on 32 vCPUs (AMD EPYC 9755).", "r²SCAN relaxation of the perfect supercell, and band edges in the primitive cell, in our DFT code (160 atoms): 28 s on 32 vCPUs (AMD EPYC)."]}